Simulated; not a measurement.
{"formula": "GdBi2O4Br", "space_group": "P4/mmm", "property": "Bader charges", "method": {"name": "r²SCAN, with Bader's analysis of the density", "program": "our DFT code", "known_error": "In our tests on over 100 crystals, our DFT code's and VASP's mean charges of an element differed by 0.01 e in the median, and by about 0.3 e at most, in perchlorates, where our DFT code's match a calculation with all the electrons."}, "notes": ["A Bader charge is not an oxidation state: in a salt it's usually smaller, and in an alloy it also counts how the atoms share the space.", "Our own script averages the atoms' charges, and gives any maximum of the density on a bond between two like atoms of a non-metal or metalloid to those atoms.", "The values leave out spin–orbit coupling.", "The remaining notes are on the crystal's structure and ground state.", "The gap in r²SCAN is typically 20 to 30% too narrow, by our tests.", "With spin–orbit coupling a gap in r²SCAN is usually too narrow, so it needn't be nearer the real one than the gap without.", "r²SCAN can choose the wrong magnetic order, or give one to a crystal that really has none."], "structure": {"cell": {"a": 3.904, "c": 9.291}, "sites": [["Gd", "1a", 0, 0, 0], ["Bi", "2h", 0.5, 0.5, 0.2694], ["O", "4i", 0, 0.5, 0.152], ["Br", "1b", 0, 0, 0.5]], "relaxed_in": "r²SCAN", "starting_structure": "a measured one from the Crystallography Open Database"}, "values": {"mean_charges_e": {"Gd": 2.21, "Bi": 1.87, "O": -1.3, "Br": -0.72}, "mean_basin_volumes_Å3": {"Gd": 14.0, "Bi": 20.3, "O": 13.5, "Br": 33.2}}, "ground_state": {"method": "r²SCAN", "program": "our DFT code", "energy_above_hull_meV_per_atom": 0, "magnetic_order": "antiferromagnetic"}, "run_times": {"this_property": ["Our DFT code, r²SCAN single point with Bader charges (16 atoms, 128 k-points, spin-polarised): 55 s on 4 vCPUs (AMD EPYC)."]}}